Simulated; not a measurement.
{"formula": "Cu3Ta7O19", "space_group": "P6_3/m", "property": "surface energy and band edges", "of": {"face": "(1 0 -1 1)", "terminations": ["3 O, with TaO2 at 0.17 Å beneath it as cut", "O, with 2 O at 0.17 Å beneath it as cut"]}, "method": {"name": "r²SCAN on a slab, with HSE06 for the band edges that are marked so", "program": "dft", "known_error": "We haven't tested such a face's values against measurement."}, "notes": ["The cut breaks 13.8 Ta–O (1.90 to 2.43 Å) and 1.5 Cu–O (1.87 Å) bonds per nm², for the two new faces together.", "The slab's two sides differ, so its energy and stress are their means, and any pair of numbers is in the order of the terminations.", "The slab is bare and stoichiometric. A learned potential (PET-OMat) chose its cut and starting positions, from which r²SCAN relaxed it, with its middle held. A reconstruction may have been missed.", "The values leave out spin–orbit coupling.", "The remaining notes are on the crystal's structure and ground state.", "r²SCAN binds monovalent Cu in oxides too weakly against divalent Cu and the metal, by about 0.1 eV for each Cu atom in our test against measurement. So it makes Cu₂O unstable against CuO and Cu, though the real one is stable.", "r²SCAN puts Cu's and Ag's filled d levels too high, so such a compound's gap is typically 0.8 to 1.5 eV too narrow, and can close."], "caution": "Some of these results are doubtful; see the notes after them.", "values": {"mean_surface_energy_J_per_m2": 1.33, "ionisation_energy_eV": null, "electron_affinity_eV": null, "mean_tensile_surface_stress_averaged_over_directions_N_per_m": 0.9, "outer_atoms_move_out_from_slab_middle_A": [{"O": {"least": -0.29, "greatest": 0.05}}, {"O": 0.5}]}, "structure": {"cell": {"a": 6.229, "c": 20.213}, "sites": [["Cu", "6g", 0.5, 0, 0], ["Ta", "2b", 0, 0, 0], ["Ta", "12i", 0.0295, 0.3354, 0.1566], ["O", "4e", 0, 0, 0.1623], ["O", "4f", "1/3", "2/3", 0.1376], ["O", "6h", 0.0749, 0.362, 0.25], ["O", "12i", 0.029, 0.2773, 0.0563], ["O", "12i", 0.0855, 0.4196, 0.6543]], "relaxed_in": "r²SCAN", "starting_structure": "a calculated one from the Materials Project", "slab": {"atoms": 174, "thickness_A": 15.6, "surface_cell": {"a": 6.23, "b": 21.15, "gamma": 81.5}}}, "ground_state": {"method": "r²SCAN", "program": "dft", "energy_above_hull_meV_per_atom": 20, "magnetic_order": "none"}, "notes_on_the_results": {"notes": ["Once relaxed, the slab seems to have an electric field inside, which tilts its levels from one face to the other. So its levels are unreliable, and aren't given as values.", "Relaxing forms new Cu–O bonds of 1.81 Å in place of severed ones.", "It moves O atoms by up to 2.1 Å, so the values are of a face that has rearranged, and may no longer end as it was cut.", "The slab has a gap of at most 0.2 eV, because its faces have states of their own or charge passes between them. Moments or a larger reconstruction could widen the gap and lower the energy."]}, "run_times": {"this_property": ["The learned potential PET-OMat, first guess at the structure, which DFT may not use (58 atoms): 28 s on 4 vCPUs (AMD EPYC).", "The learned potential PET-OMat, screening and relaxations of candidate slabs, 4 runs: from 3.4 min (at most 128 atoms, 1 face) to 6.5 min (at most 128 atoms, 3 faces) on 16 vCPUs (Intel Xeon), summing to 20 min.", "r²SCAN single point, 20 runs: from 40 s (116 atoms, 2 k-points, cell with vacuum) to 18 min (174 atoms, 27 k-points, cell with vacuum) on 16 vCPUs (AMD EPYC), summing to 2.0 h.", "r²SCAN single point, 2 runs (58 atoms, 20 k-points): 58 to 62 s each on 4 vCPUs (AMD EPYC).", "r²SCAN relaxation in a fixed cell, 7 runs (cell with vacuum): from 1.8 min (116 atoms, 3 k-points, 7 steps) to 12 min (232 atoms, 6 k-points, 10 steps) on 16 vCPUs (AMD EPYC), summing to 41 min.", "r²SCAN single point with band energies, 4 runs: from 19 s (58 atoms, 50 k-points, bands at 1 k-point) to 18 min (174 atoms, 27 k-points, bands at 11 k-points, cell with vacuum) on 16 vCPUs (AMD EPYC), summing to 36 min.", "r²SCAN single point with band energies (58 atoms, 16 k-points, bands at 1 k-point): 26 s on 4 vCPUs (AMD EPYC).", "HSE06 single point (58 atoms, 16 k-points): 45 s on 16 vCPUs (AMD EPYC).", "HSE06 single point, 3 runs (116 atoms, cell with vacuum): from 41 min (2 k-points) to 2.6 h (4 k-points) on 32 vCPUs, summing to 4.7 h.", "Together these used 207 vCPU-hours.", "These runs were for 5 cuts of its faces together."]}}